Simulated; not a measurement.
{"formula": "RbMnUSe3", "space_group": "Cmcm", "property": "band gap", "method": {"name": "HSE06, without phonons or spin–orbit coupling", "program": "dft", "known_error": "We have no test on such magnets, and in our tests on four magnetic dioxides of actinides HSE06 missed the measured gap by 0.3 eV on average."}, "notes": ["The least direct gap is taken within one spin.", "HSE06's band edges were sought on its k-mesh, at points where the ground state's bands lie at or near their edges, and where its own levels pointed to a narrower gap. So a place that symmetry doesn't fix is usually taken from those bands, and is only rough.", "HSE06 can hold up moments and open a false gap in a compound that is really a metal, as many with one d electron or a mixed valence are.", "HSE06 with spin–orbit coupling isn't set up here for magnets.", "Spin–orbit coupling, which is left out, splits a partly filled f shell, and may change this gap markedly.", "Coordinates of k are in the reciprocal axes of the conventional cell.", "The remaining notes are on the crystal's structure and ground state.", "A partly filled 5f shell has several states in r²SCAN, and a calculation can end in one that is up to 0.1 eV per atom above the lowest, with another gap and another ranking of the magnetic orders.", "The ground state's moments on uranium are the spins alone, without the orbital moments that spin–orbit coupling brings. The real moments on uranium, and their order, may be quite different, or they may vanish.", "r²SCAN puts the filled 5f levels of uranium too high and the empty ones too low, which can close a gap, and then makes its magnetic order unreliable.", "Without a U, r²SCAN+rVV10 can turn an insulating sulfide or selenide with moments into a metal, as r²SCAN did GaV₄S₈ in our tests, though most such metals had no gap in HSE06 either.", "r²SCAN+rVV10 can give a metal moments that are too large, or that the real one lacks, and can choose the wrong order."], "caution": "The crystal's structure or ground state is in some doubt; see the notes after the results.", "values": {"band_gap_eV": 0.17, "gap_type": "indirect", "valence_top_at": "Γ", "conduction_bottom_at": "near k = (0.4, 0.97, 0)", "least_direct_gap_eV": 0.67, "least_direct_gap_at": "zone-boundary point k = (0, 1, 0)", "band_gap_with_spin_orbit_eV": null}, "structure": {"cell": {"a": 4.18, "b": 15.022, "c": 11.094}, "sites": [["Rb", "4c", 0, 0.2596, 0.25], ["Mn", "4c", 0, 0.5398, 0.25], ["U", "4a", 0, 0, 0], ["Se", "4c", 0, 0.9408, 0.25], ["Se", "8f", 0, 0.3717, 0.5608]], "relaxed_in": "r²SCAN+rVV10", "starting_structure": "a calculated one from the Open Quantum Materials Database"}, "ground_state": {"method": "r²SCAN+rVV10", "program": "dft", "energy_above_hull_meV_per_atom": 10, "band_gap_eV": 0.0, "band_gap_with_spin_orbit_eV": 0.0, "magnetic_order": "ferrimagnetic", "kind_of_order_is_decided_in_this_method": false}, "notes_on_the_results": {"notes": ["Both edges belong to the minority spin.", "The remaining notes are on the crystal's structure and ground state.", "The magnetic order is undecided, since the lowest states are too close to rank with confidence."]}, "run_times": {"this_property": ["HSE06 single point with band energies, 2 runs (12 atoms, 81 k-points, spin-polarised): 22 min (bands at 5 k-points) and 24 min (bands at 6 k-points) on 16 vCPUs (AMD EPYC).", "HSE06 single point with band energies (12 atoms, 81 k-points, bands at 6 k-points, spin-polarised): 13 min on 32 vCPUs (Intel Xeon).", "PBEsol+U single point, 2 runs (12 atoms, 10 k-points, spin-polarised): 20 to 63 s each on 4 vCPUs (Intel Xeon).", "PBEsol+U search for the lowest filling of the orbitals (12 atoms, 10 k-points, spin-polarised, light settings): 1.8 min on 4 vCPUs (Intel Xeon).", "Together these used 19 vCPU-hours."]}}